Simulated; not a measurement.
{"formula": "FeCuP6", "space_group": "C2/m", "property": "optical response and colour of a metal", "method": {"name": "r²SCAN", "program": "dft", "known_error": "In our tests on 21 metals, its reflectance near 633 nm missed the measured one by 4 percentage points in the median, but by 19 to 28 in copper, TiN and AuAl₂, and in an earlier test by 38 in VN."}, "notes": ["The spectrum is that of independent particles, without local fields or spin–orbit coupling. The free electrons' damping isn't calculated, but taken as 0.1 eV. The transitions between bands are smeared by 0.1 eV, and their lifetimes, which would smooth peaks and dips, are left out.", "A reflectance is a flat surface's at normal incidence, and the colour is that of its mirror reflection in daylight. They and ε are means over polarisations. The film is free-standing and has that mean ε, and the sunlight is AM1.5G. The sphere is far smaller than the wavelength, and a value for a range is a mean over photon energy.", "The lowest plasmon is taken as the first energy at which ε₁ rises through zero with an ε₂ under 2, or under 5 if that zero is sharp.", "The remaining notes are on the crystal's structure and ground state.", "r²SCAN puts the magnetic metals Cr, Fe and Co too low in energy beside many of their compounds, so one that has been made can seem unstable, most of all where that element is among its competing phases."], "structure": {"cell": {"a": 11.059, "b": 7.8, "c": 7.848, "beta": 134.52}, "sites": [["Fe", "4e", 0.25, 0.25, 0], ["Cu", "4f", 0.25, 0.25, 0.5], ["P", "4i", 0.1385, 0, 0.2792], ["P", "4i", 0.154, 0, 0.0095], ["P", "8j", 0.0133, 0.3588, 0.8683], ["P", "8j", 0.1406, 0.1459, 0.6537]], "relaxed_in": "r²SCAN", "starting_structure": "a calculated one from the Alexandria database"}, "values": {"unscreened_plasma_energy_of_free_electrons_eV": 2.13, "least_unscreened_plasma_energy_over_polarisations_eV": 1.57, "polarisation_of_plasmon_and_onset": "in the direction in which the crystal conducts best", "lowest_plasmon_eV": null, "interband_onset_eV": null, "reflectance_percent": {"450 nm": 47, "550 nm": 45, "633 nm": 45, "650 nm": 45}, "permittivity_at_633_nm": {"ε1": 12, "ε2": 17}, "interband_ε2": {"0.5 eV": 31, "0.75 eV": 22, "1 eV": 17, "1.25 eV": 17, "1.5 eV": 17, "2 eV": 16, "3 eV": 17, "5 eV": 13}, "colour_CIELAB": {"L*": 73, "a*": 1, "b*": -1, "C*": 2}, "sunlight_absorbed_by_an_opaque_piece_percent": 53, "daylight_through_a_10_nm_film_percent": 25, "width_of_hyperbolic_range_eV": 0.0, "absorption_of_a_small_sphere_in_water_um2_per_um3": {"400 to 700 nm": 9.8, "700 to 1350 nm": 4.4}, "mean_interband_ε2_from_800_to_2500_nm": 19}, "ground_state": {"method": "r²SCAN", "program": "dft", "energy_above_hull_meV_per_atom": 103, "magnetic_order": "none"}, "notes_on_the_results": {"notes": ["The free electrons' plasma energy is 2.13 eV (2.4 at 64° from c, 2.3 along b and 1.6 at 19° from a). The plasmon is given for light polarised in the direction in which the crystal conducts best. That polarisation's ε₁ first rises through zero at 0.66 eV, but with an ε₂ of 29 that is too damped to count as a plasmon. That polarisation has no plasmon up to 20 eV.", "For light polarised in the direction in which the crystal conducts best, the ε₂ of the transitions between bands is already over 1 at 0.3 eV, the lowest energy that is looked at, so no onset is given.", "At 633 nm, depending on the polarisation, the reflectance runs from 44 to 47%, a contrast of 2 points by the unrounded values.", "The absorption of a small sphere of it in water has no strong, clear peak between 0.5 and 5 eV, but rises to 39 μm² per μm³ by 5 eV. The sphere's plasmon needs ε₁ near −3.5 and a small ε₂.", "From 4.40 eV to 5.56 eV, ε₁ is negative for one polarisation and positive for another, and that is the widest of several such stretches. But to count as hyperbolic it has to be larger in size than ε₂ in both, and no such range is 0.05 eV wide. Within that stretch it comes nearest at 4.72 eV, where ε is −1.4 + 12i along b and 2.3 + 14i perpendicular to the bc plane."]}, "run_times": {"this_property": ["r²SCAN single point with independent-particle optics (16 atoms, 256 k-points, 150 bands, k·p interpolation between the k-points): 39 s on 16 vCPUs (AMD EPYC)."]}}